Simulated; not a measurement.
{"formula": "MoS2", "space_group": "R3m", "property": "a dopant's or impurity's charge states, levels and formation energy", "of": {"defect": "Al on Mo's site"}, "series": ["Guests on Mo's site in MoS2 (R3m)", "Al on Mo's site in different crystals"], "results": {"r²SCAN+rVV10": {"method": {"name": "r²SCAN+rVV10 supercell at one k-point, searched from several starting structures in PBEsol, corrected for its size, and set against HSE06's band edges, with the energies of the states that are stable or nearly so from a larger supercell of 96 atoms at four k-points", "program": "VASP 6.6.1 for the supercells and the alignment of the band edges, and our DFT code for the host's permittivities, gap in HSE06 and competing phases, with our own scripts for the search, the relaxations and the size correction", "known_error": "As it's run here, 23 levels of single acceptors were 0.20 eV from measured ones on average, or 48% of their mean depth, and mostly too deep. It gave no value for 1 more, which may be the harder ones. The tests of the method as it's run here weren't blind: the calculation, and our rules for which values count, were refined after results on those cases had been seen, though nothing was fitted to them. With earlier builds and no larger supercell, a blind test missed our pass mark on 15 acceptors, whose depths were 0.20 eV from measured ones on average (75% of the mean depth), and mostly too large. Formation energies were checked only for 8 interstitial 3d metals in Si, and were 0.43 eV (16%) from measured ones on average, and mostly too low.", "formation_energies": "They are VASP's, all lowered by 0.02 eV, which is our DFT code's difference from it on single points at a charge of −1, each with its own elements. That is because VASP's PAW files here are lighter."}, "values": {"host_band_gap_in_HSE06_eV": 1.43, "stable_charges": [0, -1, -2, -3], "transition_levels": [{"charges": "0/-1", "above_valence_band_eV": 0.35, "below_conduction_band_eV": 1.07}, {"charges": "-1/-2", "above_valence_band_eV": 0.73, "below_conduction_band_eV": 0.69}, {"charges": "-2/-3", "above_valence_band_eV": 1.14, "below_conduction_band_eV": 0.29}], "formation_energy_with_fermi_level_at_valence_band_top_eV": {"+1": 3.7, "0": 3.29, "-1": 3.64, "-2": 4.38, "-3": 5.52}, "formation_energy_with_fermi_level_in_mid_gap_eV": 2.93, "growth_for_these_energies": {"favours_the_defect": "most", "chemical_potentials_from_elements_at_0_K_eV": {"Al": -3.15, "Mo": -2.97}, "in_equilibrium_with": ["elemental S", "solid Al₂S₃ from the Materials Project"]}, "unpaired_electrons": {"0": null, "-1": null, "-2": 1, "-3": 0}, "capture_of_a_carrier": {"check_of_the_relaxation_energy": {"method": "r²SCAN+rVV10 in VASP, on its own structures, corrected for each cell's size", "in_the_first_supercell_at_one_k_point_eV": 0.07, "in_96_atoms_with_four_k_points_eV": 0.02}, "charge_before": 0, "captures": "electron", "zero_phonon_line_eV": 1.07, "relaxation_energy_eV": 0.07, "mean_phonon_energy_meV": null, "huang_rhys_factor": null, "classical_barrier_to_nonradiative_capture_eV": null, "emission_peak_if_radiative_eV": 1.0, "emission_width_at_300_K_eV": 0.14}}, "bader_charges": {"method": "Bader's partition of r²SCAN+rVV10's density in our DFT code, on VASP's structures and spins, in units of e. They are usually much smaller than formal charges.", "by_the_cell's_charge": {"0": {"guest": 2.38, "atom_that_it_replaces": 1.33, "nearest_neighbours": [{"element": "S", "count": 6, "mean_charge": -0.89, "in_the_perfect_crystal": -0.66}]}, "−1": {"guest": 2.38, "atom_that_it_replaces": 1.33, "nearest_neighbours": [{"element": "S", "count": 6, "mean_charge": -0.91, "in_the_perfect_crystal": -0.66}]}, "−2": {"guest": 2.38, "atom_that_it_replaces": 1.33, "nearest_neighbours": [{"element": "S", "count": 6, "mean_charge": -0.94, "in_the_perfect_crystal": -0.66}]}, "−3": {"guest": 2.39, "atom_that_it_replaces": 1.33, "nearest_neighbours": [{"element": "S", "count": 6, "mean_charge": -0.96, "in_the_perfect_crystal": -0.66}]}}}, "second_code": {"method": "Our DFT code repeated the stable states in r²SCAN+rVV10 as single points on VASP's structures and spins, with its own PAW files and its own energies of the elements. It then searched each for a lower electronic state, with the spin free and the atoms held. The structures, the band edges, any change in a larger supercell and any hydrogen-like estimate are taken from the first calculation, so those aren't checked.", "levels_above_valence_band": {"(0/−1)": {"VASP_eV": 0.35, "dft_eV": 0.34, "difference_as_percent_of_the_gap": -0.8}, "(−1/−2)": {"VASP_eV": 0.73, "dft_eV": 0.71, "difference_as_percent_of_the_gap": -1.4}, "(−2/−3)": {"VASP_eV": 1.14, "dft_eV": 1.12, "difference_as_percent_of_the_gap": -1.6}}, "formation_energy_from_the_elements_in_mid_gap": {"VASP_eV": 2.77, "dft_eV": 2.75, "difference_as_percent": -0.7}, "search_by_charge": {"0": "It found no state more than 0.05 eV lower.", "−1": "It found no state more than 0.05 eV lower.", "−2": "It found no state more than 0.05 eV lower.", "−3": "It found no state more than 0.05 eV lower."}}, "g0w0": {"method": "Our DFT code ran G₀W₀ from r²SCAN, without spin–orbit coupling, on the host's own cell, with a k-mesh of 9×9×4, and on the defect's closed shells, with the supercell's 48 sites and one k-point. A closed shell's quasiparticle gives the level with the atoms held, and our own code corrects that for the cell's size, taking its charge as a point. It also adds the change that treating the layers as dielectric slabs makes to r²SCAN+rVV10's level in that cell. VASP's energy of the relaxation that follows is added where an electron leaves, and subtracted where one arrives. A level that takes several electrons at once is the mean of its steps. These levels weren't converged in the cell's size or checked against measurements, and a d or f level can depend strongly on the functional from which G₀W₀ starts.", "host's_gap_eV": 1.37, "levels": {"(−2/−3)": {"r²SCAN+rVV10's_level_as_percent_of_HSE06's_gap": 80, "G₀W₀'s_level_above_its_valence_band_eV": 1.16, "as_percent_of_its_gap": 85, "steps": [{"from_charge": -3, "to_charge": -2, "G₀W₀'s_level_with_the_atoms_held_eV": 1.09, "r²SCAN+rVV10's_relaxation_energy_eV": 0.03, "change_in_a_larger_supercell_eV": 0.05}]}}}}, "HSE06": {"method": {"name": "HSE06 supercell at one k-point, with the atoms relaxed from where r²SCAN+rVV10 left them after a search in PBEsol, and corrected for its size, with r²SCAN+rVV10's changes of energy in a larger supercell of 96 atoms at four k-points", "program": "Our DFT code, after the semilocal runs in VASP 6.6.1, with our own scripts for the search, the relaxations and the size correction", "known_error": "As it's run here, 22 levels of single acceptors were 0.12 eV from measured ones on average, or 29% of their mean depth. It gave no value for 2 more, which may be the harder ones. The tests of the method as it's run here weren't blind: the calculation, and our rules for which values count, were refined after results on those cases had been seen, though nothing was fitted to them."}, "values": {"host_band_gap_eV": 1.3, "stable_charges": [0, -1, -2, -3], "transition_levels": [{"charges": "0/-1", "above_valence_band_eV": 0.21, "below_conduction_band_eV": 1.09}, {"charges": "-1/-2", "above_valence_band_eV": 0.58, "below_conduction_band_eV": 0.72}, {"charges": "-2/-3", "above_valence_band_eV": 0.99, "below_conduction_band_eV": 0.31}], "capture_of_a_carrier": {"check_of_the_relaxation_energy": {"method": "r²SCAN+rVV10 in VASP, on its own structures, corrected for each cell's size", "in_the_first_supercell_at_one_k_point_eV": 0.07, "in_96_atoms_with_four_k_points_eV": 0.02}, "charge_before": 0, "captures": "electron", "zero_phonon_line_eV": 1.09, "relaxation_energy_eV": 0.08, "mean_phonon_energy_meV": null, "huang_rhys_factor": null, "classical_barrier_to_nonradiative_capture_eV": null, "emission_peak_if_radiative_eV": 1.01, "emission_width_at_300_K_eV": 0.15}}}, "DD-RSH-CAM": {"method": {"name": "DD-RSH-CAM supercell at one k-point, with the atoms relaxed from where r²SCAN+rVV10 left them after a search in PBEsol, and corrected for its size, with r²SCAN+rVV10's changes of energy in a larger supercell of 96 atoms at four k-points", "program": "Our DFT code, after the semilocal runs in VASP 6.6.1, with our own scripts for the search, the relaxations and the size correction", "known_error": "As it's run here, 20 levels of single acceptors were 0.53 eV from measured ones on average, or 122% of their mean depth, and mostly too deep. We count that as a miss. It gave no value for 4 more, which may be the harder ones. The tests of the method as it's run here weren't blind: the calculation, and our rules for which values count, were refined after results on those cases had been seen, though nothing was fitted to them."}, "values": {"host_band_gap_eV": 1.32, "stable_charges": [0, -1, -2, -3], "transition_levels": [{"charges": "0/-1", "above_valence_band_eV": 0.22, "below_conduction_band_eV": 1.1}, {"charges": "-1/-2", "above_valence_band_eV": 0.61, "below_conduction_band_eV": 0.71}, {"charges": "-2/-3", "above_valence_band_eV": 1.0, "below_conduction_band_eV": 0.33}], "capture_of_a_carrier": {"check_of_the_relaxation_energy": {"method": "r²SCAN+rVV10 in VASP, on its own structures, corrected for each cell's size", "in_the_first_supercell_at_one_k_point_eV": 0.07, "in_96_atoms_with_four_k_points_eV": 0.02}, "charge_before": 0, "captures": "electron", "zero_phonon_line_eV": 1.1, "relaxation_energy_eV": 0.07, "mean_phonon_energy_meV": null, "huang_rhys_factor": null, "classical_barrier_to_nonradiative_capture_eV": null, "emission_peak_if_radiative_eV": 1.02, "emission_width_at_300_K_eV": 0.14}}}}, "agreement": "The functionals r²SCAN+rVV10, HSE06 and DD-RSH-CAM agree that this defect can turn negative (an acceptor level), and that it is stable at a charge of 0, −1, −2 and −3. A level counts here however deep it is, and needn't dope the crystal. Of the levels that can be compared, (0/−1) differs most: r²SCAN+rVV10, HSE06 and DD-RSH-CAM put it 24%, 16% and 17% of the way up their gaps, and differ by 8% of the gap. These results aren't independent: the hybrids start from r²SCAN+rVV10's structures and spins, or from each other's, and try no other charge, and r²SCAN+rVV10 takes HSE06's band edges.", "formation_energy_from_the_elements_in_mid_gap": {"about": "The guest comes from its element at 0 K, and any atom that it replaces returns to its own, so no compound limits their chemical potentials. The Fermi level is in the middle of HSE06's gap, and each method has its own lowest charge there. The elements have r²SCAN's structures and magnetic orders in each method, but for weak moments and moves worth under 0.05 eV, and any change that r²SCAN found in a larger supercell is added in each. Unless it's noted otherwise, the r²SCAN and rev-vdW-DF2 values are VASP's, shifted by our DFT code's difference from it on single points in r²SCAN. The HSE06 value comes from the same code and supercells as its levels, with no dispersion forces. The rev-vdW-DF2 value comes from single points in VASP on r²SCAN's structures and spins, at each charge within 0.5 eV of the lowest in r²SCAN. HSE06's and rev-vdW-DF2's formation energies haven't been checked against measurements. The charge in mid-gap is −1 in r²SCAN+rVV10, −2 in HSE06, −2 in rev-vdW-DF2. HSE06's value rests on elemental Mo, and a hybrid is poorly suited to a metal with partly filled d bands.", "r²SCAN+rVV10": {"program": "VASP, shifted towards our DFT code", "charge": -1, "energy_eV": 2.75}, "HSE06": {"program": "our DFT code", "charge": -2, "energy_eV": 2.72, "by_charge_with_fermi_level_at_valence_band_top_eV": {"0": 3.24, "−1": 3.44, "−2": 4.02, "−3": 5.0}}, "rev-vdW-DF2": {"program": "VASP, shifted towards our DFT code", "charge": -2, "energy_eV": 2.69}, "agreement": {"on_the_sign": "they agree", "spread_eV": 0.06, "spread_as_percent_of_the_mean_size": 2}}, "explaining_quantities": {"about": "These are for the first supercell, and the charges that came out stable, except those whose energy is only an estimate. Each functional relaxes from the last one's structure, and stops once it's predicted to gain under 8 meV more (16 in r²SCAN, after its first step), so distances may be a few hundredths of an Å off its own minimum, or still the last one's. One k-point can split bonds that should be equal, by as much as 6% for a soft centre in a narrow gap, and so a splitting of that size doesn't show a real distortion. A guest's move off its site may be false too. Orbitals are Kohn–Sham ones at the supercell's one k-point, which misses the band edges, and count from that functional's own valence-band top with no correction for the cell's charge, so they aren't transition levels. The nearest atoms needn't all be bonded.", "host_band_edges_on_r²SCAN+rVV10's_structure_with_the_mean_potentials_aligned": {"r²SCAN+rVV10": {"valence_band_top_eV": 0.0, "conduction_band_bottom_eV": 1.03}, "HSE06": {"valence_band_top_eV": -0.29, "conduction_band_bottom_eV": 1.14}}, "host_static_permittivity_in_r²SCAN_principal_values": [5.9, 14.9, 14.9], "r²SCAN+rVV10": {"moments_and_shares": "within VASP's atomic spheres", "nearest_atoms_of_the_replaced_atom_Å": {"S": [2.4, 2.4, 2.4, 2.4, 2.4, 2.4]}, "by_charge": {"0": {"is_settled": false, "nearest_atoms_Å": {"S": [2.4, 2.4, 2.4, 2.41, 2.42, 2.43]}, "guest_off_its_site_Å": 0.01, "largest_move_of_a_host_atom_Å": 0.07, "the_cell's_moment_μB": 1, "moment_on_the_guest_μB": 0.0, "highest_filled_orbital": {"eV": -0.5, "percent_on_the_guest": 0}, "lowest_empty_orbital": {"eV": -0.02, "percent_on_the_guest": 0}}, "-1": {"is_settled": false, "no_atom_moved_in_this_functional": true, "nearest_atoms_Å": {"S": [2.4, 2.4, 2.4, 2.4, 2.44, 2.45]}, "guest_off_its_site_Å": 0.0, "largest_move_of_a_host_atom_Å": 0.09, "the_cell's_moment_μB": 2, "moment_on_the_guest_μB": 0.01, "highest_filled_orbital": {"eV": -0.26, "percent_on_the_guest": 1}, "lowest_empty_orbital": {"eV": 0.07, "percent_on_the_guest": 0}}, "-2": {"no_atom_moved_in_this_functional": true, "nearest_atoms_Å": {"S": [2.39, 2.39, 2.39, 2.39, 2.44, 2.44]}, "guest_off_its_site_Å": 0.02, "largest_move_of_a_host_atom_Å": 0.07, "the_cell's_moment_μB": 1, "moment_on_the_guest_μB": 0.01, "highest_filled_orbital": {"eV": -0.13, "percent_on_the_guest": 0}, "lowest_empty_orbital": {"eV": 0.16, "percent_on_the_guest": 1}}, "-3": {"nearest_atoms_Å": {"S": [2.38, 2.38, 2.39, 2.39, 2.39, 2.39]}, "guest_off_its_site_Å": 0.01, "largest_move_of_a_host_atom_Å": 0.07, "the_cell's_moment_μB": 0, "highest_filled_orbital": {"eV": 0.0, "percent_on_the_guest": 1}, "lowest_empty_orbital": {"eV": 1.18, "percent_on_the_guest": 0}}}}, "HSE06": {"moments_and_shares": "Hirshfeld's and Voronoi's, in our DFT code", "nearest_atoms_of_the_replaced_atom_Å": {"S": [2.39, 2.39, 2.39, 2.39, 2.39, 2.39]}, "by_charge": {"0": {"nearest_atoms_Å": {"S": [2.39, 2.39, 2.4, 2.4, 2.41, 2.42]}, "guest_off_its_site_Å": 0.01, "largest_move_of_a_host_atom_Å": 0.08, "the_cell's_moment_μB": 1, "moment_on_the_guest_μB": 0.03, "highest_filled_orbital": {"eV": -0.64, "percent_on_the_guest": 2}, "lowest_empty_orbital": {"eV": 0.38, "percent_on_the_guest": 3}}, "-1": {"nearest_atoms_Å": {"S": [2.38, 2.38, 2.38, 2.38, 2.43, 2.44]}, "guest_off_its_site_Å": 0.01, "largest_move_of_a_host_atom_Å": 0.1, "the_cell's_moment_μB": 2, "moment_on_the_guest_μB": 0.06, "highest_filled_orbital": {"eV": -0.38, "percent_on_the_guest": 3}, "lowest_empty_orbital": {"eV": 0.45, "percent_on_the_guest": 2}}, "-2": {"nearest_atoms_Å": {"S": [2.35, 2.36, 2.38, 2.38, 2.43, 2.43]}, "guest_off_its_site_Å": 0.02, "largest_move_of_a_host_atom_Å": 0.09, "the_cell's_moment_μB": 1, "moment_on_the_guest_μB": 0.03, "highest_filled_orbital": {"eV": -0.25, "percent_on_the_guest": 3}, "lowest_empty_orbital": {"eV": 0.59, "percent_on_the_guest": 3}}, "-3": {"nearest_atoms_Å": {"S": [2.37, 2.37, 2.38, 2.38, 2.38, 2.38]}, "guest_off_its_site_Å": 0.0, "largest_move_of_a_host_atom_Å": 0.07, "the_cell's_moment_μB": 0, "highest_filled_orbital": {"eV": -0.12, "percent_on_the_guest": 4}, "lowest_empty_orbital": {"eV": 1.61, "percent_on_the_guest": 0}}}}, "DD-RSH-CAM": {"moments_and_shares": "Hirshfeld's and Voronoi's, in our DFT code", "nearest_atoms_of_the_replaced_atom_Å": {"S": [2.39, 2.39, 2.39, 2.39, 2.39, 2.39]}, "by_charge": {"0": {"nearest_atoms_Å": {"S": [2.39, 2.39, 2.4, 2.41, 2.41, 2.42]}, "guest_off_its_site_Å": 0.01, "largest_move_of_a_host_atom_Å": 0.08, "the_cell's_moment_μB": 1, "moment_on_the_guest_μB": 0.03, "highest_filled_orbital": {"eV": -0.62, "percent_on_the_guest": 2}, "lowest_empty_orbital": {"eV": 0.4, "percent_on_the_guest": 3}}, "-1": {"nearest_atoms_Å": {"S": [2.38, 2.38, 2.38, 2.38, 2.43, 2.44]}, "guest_off_its_site_Å": 0.01, "largest_move_of_a_host_atom_Å": 0.1, "the_cell's_moment_μB": 2, "moment_on_the_guest_μB": 0.05, "highest_filled_orbital": {"eV": -0.36, "percent_on_the_guest": 3}, "lowest_empty_orbital": {"eV": 0.47, "percent_on_the_guest": 3}}, "-2": {"no_atom_moved_in_this_functional": true, "nearest_atoms_Å": {"S": [2.38, 2.38, 2.38, 2.38, 2.43, 2.43]}, "guest_off_its_site_Å": 0.02, "largest_move_of_a_host_atom_Å": 0.07, "the_cell's_moment_μB": 1, "moment_on_the_guest_μB": 0.03, "highest_filled_orbital": {"eV": -0.18, "percent_on_the_guest": 2}, "lowest_empty_orbital": {"eV": 0.52, "percent_on_the_guest": 4}}, "-3": {"nearest_atoms_Å": {"S": [2.37, 2.37, 2.38, 2.38, 2.38, 2.38]}, "guest_off_its_site_Å": 0.0, "largest_move_of_a_host_atom_Å": 0.07, "the_cell's_moment_μB": 0, "highest_filled_orbital": {"eV": -0.1, "percent_on_the_guest": 4}, "lowest_empty_orbital": {"eV": 1.61, "percent_on_the_guest": 0}}}}}, "structure": {"host": {"relaxed_in": "r²SCAN+rVV10", "relaxed_by": "our DFT code", "cell": {"a": 3.175, "c": 18.585}, "sites": [["Mo", "3a", 0, 0, 0], ["S", "3a", 0, 0, 0.2497], ["S", "3a", 0, 0, 0.417]], "starting_structure": "a measured one from the Crystallography Open Database"}, "defect_in_r²SCAN+rVV10": {"supercell_vectors_Å": [[6.351, -3.667, -6.195], [0.0, 7.333, -6.195], [6.351, 3.667, 6.195]], "the_16_nearest_atoms_from_the_guest_by_charge_Å": {"0, not settled": [["S", -1.61, -0.92, -1.52], ["S", 1.6, -0.92, -1.53], ["S", 1.6, -0.92, 1.53], ["S", -1.61, -0.93, 1.54], ["S", 0.0, 1.88, 1.52], ["S", 0.0, 1.88, -1.53], ["Mo", 1.64, -2.78, 0.0], ["Mo", -1.64, -2.79, 0.01], ["Mo", 3.24, 0.0, 0.0], ["Mo", 1.6, 2.81, 0.0], ["Mo", -1.6, 2.82, 0.0], ["Mo", -3.24, -0.01, 0.01], ["S", 0.0, -3.65, -1.54], ["S", 0.0, -3.65, 1.55], ["S", -3.17, 1.84, -1.54], ["S", -3.17, 1.84, 1.55]], "-1, not settled": [["S", -1.6, -0.92, 1.53], ["S", -1.6, -0.92, -1.53], ["S", 1.6, -0.92, -1.53], ["S", 1.6, -0.92, 1.53], ["S", 0.0, 1.9, 1.53], ["S", 0.0, 1.9, -1.54], ["Mo", 1.59, -2.8, 0.0], ["Mo", -1.59, -2.8, 0.0], ["Mo", 3.23, -0.03, 0.0], ["Mo", -3.23, -0.03, 0.0], ["Mo", 1.6, 2.83, 0.0], ["Mo", -1.59, 2.84, 0.0], ["S", -3.15, 1.83, 1.54], ["S", -3.15, 1.83, -1.54], ["S", 3.16, 1.83, -1.54], ["S", 3.16, 1.84, 1.54]], "-2": [["S", -1.6, -0.92, -1.52], ["S", 1.6, -0.91, -1.52], ["S", -1.6, -0.91, 1.52], ["S", 1.6, -0.92, 1.53], ["S", 0.0, 1.9, 1.52], ["S", 0.0, 1.91, -1.53], ["Mo", -1.62, -2.79, 0.0], ["Mo", 1.62, -2.79, 0.0], ["Mo", -3.24, 0.01, 0.0], ["Mo", 3.24, 0.01, 0.0], ["Mo", -1.6, 2.84, 0.0], ["Mo", 1.6, 2.84, 0.0], ["S", 0.0, -3.65, 1.55], ["S", 0.0, -3.65, -1.55], ["S", -3.16, 1.85, 1.54], ["S", 3.17, 1.85, -1.55]], "-3": [["S", 1.59, -0.93, -1.51], ["S", -1.59, -0.93, -1.51], ["S", 1.59, -0.93, 1.52], ["S", -1.59, -0.93, 1.52], ["S", 0.0, 1.84, -1.52], ["S", 0.0, 1.84, 1.52], ["Mo", 1.62, 2.8, 0.0], ["Mo", -1.62, 2.8, 0.0], ["Mo", 3.24, -0.01, 0.01], ["Mo", -3.24, 0.0, 0.01], ["Mo", 1.62, -2.81, 0.0], ["Mo", -1.62, -2.81, 0.0], ["S", 3.18, 1.83, -1.54], ["S", -3.18, 1.83, -1.54], ["S", 3.18, 1.83, 1.55], ["S", -3.18, 1.83, 1.55]]}}}, "notes": {"on all the methods": ["Charges from +3 to −3 were calculated, in a supercell of 48 atoms whose images lie 9.6 Å apart. There, at one mean-value k-point, away from Γ, VASP relaxed 62 defect structures with PBEsol, and then, with r²SCAN+rVV10, the best at each charge that the defect held. A relaxation stops, often at its first step in the second functional, once it is predicted to gain under 4 meV more in the first or 8 meV in the second (16 after its first step), and that gain is counted. One that runs out of steps may have up to 50 meV left. The size correction (after Kumagai and Oba) uses a static permittivity of 5.9 to 14.9 by axis. That correction takes the crystal as uniform, and served for the search's comparisons of sites, structures and spins in PBEsol and r²SCAN+rVV10, and for relaxation energies. For the formation energies and levels it was then replaced, in each functional and supercell, by a like correction for a Gaussian charge in a stack of dielectric slabs, one for each layer, with 0.7 Å of vacuum between them and the same overall permittivities. That includes a dipole across the nearest gap between layers, whose size was matched to the far atoms' potentials. None of the tests against measurements used the slabs. Of the structures in PBEsol, 28 began from random distortions, at charges of +1, 0, −1, −2 and −3. Where PBEsol left other forms near the best there, the lowest few were relaxed in r²SCAN+rVV10 too. That stage found no clearly lower state that is counted.", "This Al has its usual valence at a charge of −1, so at −3 the last electrons may be trapped on the host's atoms beside it.", "Only the nearest neighbours are listed, so longer bonds may be left out.", "Every value leaves out spin–orbit coupling, which in r²SCAN+rVV10 narrows the host's gap by 0.03 eV (3%).", "The host was relaxed with its symmetry kept. On a coarser k-mesh that both codes took, VASP's gap with the supercell's PAW files differs from our DFT code's in HSE06 by +0.014 eV (+1.0%), and in DD-RSH-CAM by +0.005 eV (+0.4%).", "DD-RSH-CAM's share of exact exchange comes from the electronic permittivity in r²SCAN, and wasn't made self-consistent. Fitted to the screening in the random-phase approximation on r²SCAN's bands, its inverse range is 1.39 Å⁻¹.", "The search can still miss a lower structure. In 91 settled defects of a random sample, twelve further random starting structures at each charge that they held lowered the least energy at some Fermi level by over 0.1 eV in 11, in r²SCAN's first supercell. The median of those falls was 0.4 eV (17% of the gap), and the largest 1.9 eV. Counting unstable charges too, 27 of 424 states fell by over 0.1 eV. This record's values include no such further random structures.", "To scale any error here, 0.1 eV is 7% of this crystal's gap in HSE06. The tests and other runs of ours that the methods' notes cite mostly used earlier builds of the programs."], "on r²SCAN+rVV10": ["Aligned by the mean electrostatic potential, HSE06's valence-band top lies 0.29 eV below r²SCAN+rVV10's, and its conduction-band bottom 0.11 eV above r²SCAN+rVV10's, whose gap is 1.03 eV with the supercell's settings. Unless it is said below, a deep level stays put while those edges move, so its depth changes by that edge's shift.", "With r²SCAN+rVV10, VASP also relaxed the states that are stable or nearly so in a larger supercell, of 96 atoms whose images lie 12.7 Å apart, and corrected them likewise. That changed their energies by +0.03 eV at 0, +0.09 eV at −1, +0.12 eV at −2 and +0.16 eV at −3. In that cell they and the perfect crystal were last relaxed with four k-points in place of one, which by itself changed their energies by up to 0.09 eV. The results include those changes, while the structures and the relaxation that follows a capture are the first cell's. Any other charge takes the change of the nearest one that was repeated. Counting from the valence-band top, the first cell alone gave (0/−1) at 0.30 eV; (−1/−2) at 0.71 eV; (−2/−3) at 1.09 eV.", "No positive state was found to be stable in the gap (though the crossing (+1/0) lies only 0.41 eV inside the valence band).", "At a charge of −1, with two unpaired electrons and 81% of the atoms' spin on four Mo, it has 6 S at 2.40 to 2.45 Å, where Mo had 6 S at 2.40 Å. At a charge of 0, with one unpaired electron and 88% of the atoms' spin on six Mo, it has 6 S at 2.40 to 2.43 Å, where Mo had 6 S at 2.40 Å. At a charge of −2, with one unpaired electron and 63% of the atoms' spin on two Mo, it has 6 S at 2.39 to 2.44 Å, where Mo had 6 S at 2.40 Å. At a charge of −3, it has 6 S at 2.38 Å, where Mo had 6 S at 2.40 Å.", "At a charge of 0 the defect can capture an electron from the conduction-band bottom, which frees 1.07 eV. The atoms then move, by 1.0 amu^½ Å in mass-weighted distance, and give 0.07 eV to phonons, so the emission peaks at 1.00 eV. They relax too little within the cell for the phonons' energy to be told from noise, but by a classical estimate the band is 0.14 eV wide at half its height at 300 K. As it came, that energy is 26 meV, for a Huang–Rhys factor of 2.8, which is only for information. The two states' parabolas cross 3.5 eV up, which is the classical barrier to capture without light. Any error in HSE06's gap passes into these energies. With so little relaxation the barrier can't be told from noise either. In our tests of an earlier version of this method in GaN, emission peaks were 0.15 to 0.9 eV too low, or 4 to 26% of its gap.", "Each layer's mean position in its plane was held, since in a supercell one defect can make whole layers slide, as it couldn't in a large crystal. The spin isn't settled, since in the first supercell, with three unpaired electrons the charge of 0 lies only about 0.01 eV higher than with one; and with no unpaired electrons the charge of −1 lies only about 0.12 eV higher than with two. That near the conduction-band bottom, and at so high a charge, (−2/−3) may not lie in the gap at all, given the error of the correction for the cell's size.", "These numbers aren't settled, and are only for information. With the Fermi level at the valence-band top, the formation energy came out at 5.64 eV at a charge of +3 and 4.38 eV at +2.", "The size correction reaches 1.7 eV in the first supercell, so the energy at a charge of −3 is less sure.", "The chemical potentials rest on energies at 0 K in r²SCAN+rVV10, by our DFT code, of the elements, the host and any competing phases, each relaxed within its symmetry and searched for lower magnetic states in small cells. Those phases were picked from lists of known and predicted crystals by earlier calculations and learned potentials' estimates, so one may have been missed. Unmeasured cells that seem to be only the host with a little of the guest weren't counted."], "on HSE06": ["Our DFT code then relaxed the perfect cell and ten of the defect's structures in HSE06, on the same lattice but without dispersion forces. The perfect cell's atoms moved by up to 0.02 Å, which gained 0.12 eV, and the defect's structures were given the same moves beforehand. The valence-band top and the gap of 1.30 eV are HSE06's by our DFT code for the crystal's own cell, whose atoms were relaxed likewise, but on a k-mesh and with its symmetry kept. That narrowed the gap by 0.13 eV.", "At each structure's end our DFT code searched for a lower electronic state, with the net spin free. The atoms were held in that search, so it can miss a state that is lower only once they have moved. At a charge of +1 the state that counts is that search's, with opposed moments and no net spin, and lies 0.20 eV below the state with no net spin from which the search began, which is part of its gain on relaxing.", "With r²SCAN+rVV10, VASP also relaxed the states that are stable or nearly so in a larger supercell, of 96 atoms whose images lie 12.7 Å apart, and corrected them likewise. That changed their energies by +0.03 eV at 0, +0.09 eV at −1, +0.12 eV at −2 and +0.16 eV at −3. In that cell they and the perfect crystal were last relaxed with four k-points in place of one, which by itself changed their energies by up to 0.09 eV. HSE06 wasn't run in that cell, and its energies at those charges are given the same changes. Any other charge takes the change of the nearest one that was repeated.", "As the Fermi level rises through the gap, the defect's charge goes from 0 to −1, then −2, then −3. (0/−1) lies 0.21 eV above the valence-band top and 1.09 eV below the conduction-band bottom. (−1/−2) lies 0.58 eV above the valence-band top and 0.72 eV below the conduction-band bottom. (−2/−3) lies 0.99 eV above the valence-band top and 0.31 eV below the conduction-band bottom. No positive state was found to be stable in the gap.", "Counting from the valence-band top, the study from r²SCAN+rVV10's energies, in HSE06's gap of 1.43 eV on r²SCAN's structure, has (0/−1) at 0.35 eV; (−1/−2) at 0.73 eV; (−2/−3) at 1.14 eV.", "At a charge of −1, with two unpaired electrons and 77% of the atoms' spin on four Mo, it has 6 S at 2.38 to 2.44 Å, where Mo had 6 S at 2.39 Å. At a charge of 0, with one unpaired electron and 84% of the atoms' spin on six Mo, it has 6 S at 2.39 to 2.42 Å, where Mo had 6 S at 2.39 Å. At a charge of −2, with one unpaired electron and 59% of the atoms' spin on two Mo, it has 6 S at 2.35 to 2.43 Å, where Mo had 6 S at 2.39 Å. At a charge of −3, it has 6 S at 2.38 Å, where Mo had 6 S at 2.39 Å.", "The defect's own relaxation in HSE06 gained 0.03 eV at +3, 0.02 eV at +2, 0.21 eV at +1, 0.01 eV at 0, 0.01 eV at −1, 0.03 eV at −2 and 0.00 eV at −3.", "At a charge of 0 the defect can capture an electron from the conduction-band bottom, which frees 1.09 eV. The atoms then move, by 1.1 amu^½ Å in mass-weighted distance, and give 0.08 eV to phonons, so the emission peaks at 1.01 eV. They relax too little within the cell for the phonons' energy to be told from noise, but by a classical estimate the band is 0.15 eV wide at half its height at 300 K. As it came, that energy is 30 meV, for a Huang–Rhys factor of 2.6, which is only for information. The two states' parabolas cross 3.3 eV up, which is the classical barrier to capture without light. Any error in HSE06's gap passes into these energies. With so little relaxation the barrier can't be told from noise either. This hybrid's light, as it's calculated here, wasn't checked against measurement.", "Each layer's mean position in its plane was held, since in a supercell one defect can make whole layers slide, as it couldn't in a large crystal."], "on DD-RSH-CAM": ["Our DFT code then relaxed the perfect cell and ten of the defect's structures in DD-RSH-CAM, on the same lattice but without dispersion forces. The perfect cell's atoms moved by up to 0.02 Å, which gained 0.13 eV, and the defect's structures were given the same moves beforehand. The valence-band top and the gap of 1.32 eV are DD-RSH-CAM's by our DFT code for the crystal's own cell, whose atoms were relaxed likewise, but on a k-mesh and with its symmetry kept. That narrowed the gap by 0.13 eV. DD-RSH-CAM's share of exact exchange falls from 100% at short range to 8% at long range, which is the inverse of the crystal's electronic permittivity, and is half way between at 0.3 Å. Where a band edge is made of d levels whose shell isn't full, DD-RSH-CAM's gap can be far too wide: by 1 to 3 eV in the monoxides from MnO to NiO (Liu et al., 2020, J. Phys.: Condens. Matter 32, 015502). In our tests it is 0.7 eV too wide in TiO₂, whose shell is empty, and in LiCoO₂, whose cobalt has no moment, it is 6.5 eV where HSE06 gives 4.2.", "At each structure's end our DFT code searched for a lower electronic state, with the net spin free. The atoms were held in that search, so it can miss a state that is lower only once they have moved. At a charge of +1 that search didn't finish.", "With r²SCAN+rVV10, VASP also relaxed the states that are stable or nearly so in a larger supercell, of 96 atoms whose images lie 12.7 Å apart, and corrected them likewise. That changed their energies by +0.03 eV at 0, +0.09 eV at −1, +0.12 eV at −2 and +0.16 eV at −3. In that cell they and the perfect crystal were last relaxed with four k-points in place of one, which by itself changed their energies by up to 0.09 eV. DD-RSH-CAM wasn't run in that cell, and its energies at those charges are given the same changes. Any other charge takes the change of the nearest one that was repeated.", "As the Fermi level rises through the gap, the defect's charge goes from 0 to −1, then −2, then −3. (0/−1) lies 0.22 eV above the valence-band top and 1.10 eV below the conduction-band bottom. (−1/−2) lies 0.61 eV above the valence-band top and 0.71 eV below the conduction-band bottom. (−2/−3) lies 1.00 eV above the valence-band top and 0.33 eV below the conduction-band bottom. No positive state was found to be stable in the gap.", "Counting from the valence-band top, the study from r²SCAN+rVV10's energies, in HSE06's gap of 1.4 eV, has (0/−1) at 0.35 eV; (−1/−2) at 0.73 eV; (−2/−3) at 1.14 eV. That puts (0/−1) 1.07 eV, (−1/−2) 0.69 eV and (−2/−3) 0.29 eV below HSE06's conduction-band bottom.", "At a charge of −1, with two unpaired electrons and 77% of the atoms' spin on four Mo, it has 6 S at 2.38 to 2.44 Å, where Mo had 6 S at 2.39 Å. At a charge of 0, with one unpaired electron and 85% of the atoms' spin on six Mo, it has 6 S at 2.39 to 2.42 Å, where Mo had 6 S at 2.39 Å. At a charge of −2, with one unpaired electron and 68% of the atoms' spin on two Mo, it has 6 S at 2.38 to 2.43 Å, where Mo had 6 S at 2.39 Å. At a charge of −3, it has 6 S at 2.38 Å, where Mo had 6 S at 2.39 Å.", "The defect's own relaxation in DD-RSH-CAM gained 0.02 eV at +3, 0.01 eV at +2, 0.01 eV at +1, 0.01 eV at 0, 0.00 eV at −1, 0.00 eV at −2 and 0.00 eV at −3.", "At a charge of 0 the defect can capture an electron from the conduction-band bottom, which frees 1.10 eV. The atoms then move, by 1.1 amu^½ Å in mass-weighted distance, and give 0.07 eV to phonons, so the emission peaks at 1.02 eV. They relax too little within the cell for the phonons' energy to be told from noise, but by a classical estimate the band is 0.14 eV wide at half its height at 300 K. As it came, that energy is 29 meV, for a Huang–Rhys factor of 2.5, which is only for information. The two states' parabolas cross 3.6 eV up, which is the classical barrier to capture without light. Any error in DD-RSH-CAM's gap passes into these energies. With so little relaxation the barrier can't be told from noise either. This hybrid's light, as it's calculated here, wasn't checked against measurement.", "Each layer's mean position in its plane was held, since in a supercell one defect can make whole layers slide, as it couldn't in a large crystal."]}, "run_times": ["HSE06 single point, with a search for lower states, in our DFT code, 2 runs (48 atoms): 139 to 360 s each on 8 vCPUs (AMD EPYC).", "HSE06 relaxation, with a search for lower states, in our DFT code, 11 runs (48 atoms): 68 to 2,211 s each on 8 vCPUs (AMD EPYC, Intel Xeon).", "HSE06 band edges of the host in our DFT code (3 atoms): 7 s on 16 vCPUs (AMD EPYC).", "HSE06 relaxation of the host's own cell in our DFT code (3 atoms): 12 s on 8 vCPUs (AMD EPYC).", "HSE06 band edges of the host in our DFT code (3 atoms): 26 s on 8 vCPUs (Intel Xeon).", "DD-RSH-CAM single point, with a search for lower states, in our DFT code, 2 runs (48 atoms): 165 to 467 s each on 8 vCPUs (AMD EPYC).", "DD-RSH-CAM relaxation, with a search for lower states, in our DFT code, 11 runs (48 atoms): 103 to 1,855 s each on 8 vCPUs (AMD EPYC, Intel Xeon).", "DD-RSH-CAM band edges of the host in our DFT code (3 atoms): 7 s on 16 vCPUs (AMD EPYC).", "DD-RSH-CAM relaxation of the host's own cell in our DFT code (3 atoms): 15 s on 8 vCPUs (Intel Xeon).", "DD-RSH-CAM band edges of the host in our DFT code (3 atoms): 17 s on 8 vCPUs (Intel Xeon).", "HSE06 single point of a reference in our DFT code, 2 runs (1 atoms): 11 s each on 8 vCPUs (AMD EPYC).", "r²SCAN+rVV10 single point, with a search for lower states, in our DFT code, 5 runs (48 atoms): 61 to 478 s each on 8 vCPUs (AMD EPYC, Intel Xeon).", "r²SCAN+rVV10 single point of a reference in our DFT code, 2 runs (1 atoms): 2 to 4 s each on 8 vCPUs (AMD EPYC).", "G₀W₀ of the host in our DFT code (3 atoms): 116 s on 16 vCPUs (Intel Xeon).", "G₀W₀ of a doped supercell in our DFT code (48 atoms): 200 s on 16 vCPUs (Intel Xeon)."]}